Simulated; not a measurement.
{"formula": "Pt5Cu2Ge", "space_group": "Pbam", "property": "optical response and colour of a metal", "method": {"name": "r²SCAN", "program": "dft", "known_error": "In our tests on 21 metals, its reflectance near 633 nm missed the measured one by 4 percentage points in the median, but by 19 to 28 in copper, TiN and AuAl₂, and in an earlier test by 38 in VN."}, "notes": ["The spectrum is that of independent particles, without local fields or spin–orbit coupling. The free electrons' damping isn't calculated, but taken as 0.1 eV. The transitions between bands are smeared by 0.1 eV, and their lifetimes, which would smooth peaks and dips, are left out.", "A reflectance is a flat surface's at normal incidence, and the colour is that of its mirror reflection in daylight. They and ε are means over polarisations. The film is free-standing and has that mean ε, and the sunlight is AM1.5G. The sphere is far smaller than the wavelength, and a value for a range is a mean over photon energy.", "r²SCAN puts the filled d bands of Cu too high, so any transitions from them begin too low, in a true metal by some tenths of an eV.", "The lowest plasmon is taken as the first energy at which ε₁ rises through zero with an ε₂ under 2, or under 5 if that zero is sharp."], "structure": {"cell": {"a": 5.409, "b": 10.513, "c": 4.02}, "sites": [["Pt", "2a", 0, 0, 0], ["Pt", "4g", 0.067, 0.2626, 0], ["Pt", "4h", 0.1978, 0.6067, 0.5], ["Cu", "4h", 0.1811, 0.8598, 0.5], ["Ge", "2c", 0, 0.5, 0]], "relaxed_in": "r²SCAN", "starting_structure": "a calculated one from the Alexandria database"}, "values": {"unscreened_plasma_energy_of_free_electrons_eV": 3.95, "least_unscreened_plasma_energy_over_polarisations_eV": 3.59, "polarisation_of_plasmon_and_onset": "along b", "lowest_plasmon_eV": null, "interband_onset_eV": null, "reflectance_percent": {"450 nm": 54, "550 nm": 60, "633 nm": 64, "650 nm": 64}, "permittivity_at_633_nm": {"ε1": -8.7, "ε2": 22}, "interband_ε2": {"0.5 eV": 96, "0.75 eV": 68, "1 eV": 55, "1.25 eV": 45, "1.5 eV": 31, "2 eV": 21, "3 eV": 12, "5 eV": 6.9}, "plasmonic_quality_−ε1/ε2_at_633_nm": 0.4, "colour_CIELAB": {"L*": 82, "a*": 0, "b*": 6, "C*": 6}, "sunlight_absorbed_by_an_opaque_piece_percent": 34, "daylight_through_a_10_nm_film_percent": 24, "width_of_hyperbolic_range_eV": 0.0, "absorption_of_a_small_sphere_in_water_um2_per_um3": {"400 to 700 nm": 17, "700 to 1350 nm": 3.7}, "mean_interband_ε2_from_800_to_2500_nm": 56}, "ground_state": {"method": "r²SCAN", "program": "dft", "energy_above_hull_meV_per_atom": 11, "magnetic_order": "none"}, "notes_on_the_results": {"notes": ["The free electrons' plasma energy is 3.95 eV (4.0 along a, 4.2 along b and 3.6 along c). The plasmon is given for light polarised along b, where the crystal conducts best. That polarisation's ε₁ first rises through zero at 5.63 eV, but with an ε₂ of 5.8 that is too damped to count as a plasmon. That polarisation has no plasmon up to 24 eV.", "For light polarised along b, the ε₂ of the transitions between bands is already over 1 at 0.3 eV, the lowest energy that is looked at, so no onset is given.", "At 633 nm, depending on the polarisation, it reflects 62% along a, 64% along b and 65% along c, a contrast of 2 points by the unrounded values.", "The absorption of a small sphere of it in water has no strong, clear peak between 0.5 and 5 eV, but rises to 64 μm² per μm³ by 5 eV. The sphere's plasmon needs ε₁ near −3.5 and a small ε₂.", "From 5.04 eV to 5.62 eV, ε₁ is negative for one polarisation and positive for another, and that is the widest of several such stretches. But to count as hyperbolic it has to be larger in size than ε₂ in both, and no such range is 0.05 eV wide. Within that stretch it comes nearest at 5.28 eV, where ε is 0.27 + 7.0i along a, −0.34 + 6.4i along b and 0.05 + 6.3i along c."]}, "run_times": {"this_property": ["r²SCAN single point with independent-particle optics (16 atoms, 252 k-points, 126-point k-mesh for the optics, 265 bands, k·p interpolation between the k-points): 6.0 min on 4 vCPUs (Intel Xeon)."]}}